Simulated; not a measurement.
{"formula": "CaSnSb", "space_group": "Cmcm", "property": "optical response and colour of a metal", "method": {"name": "r²SCAN+rVV10", "program": "dft", "known_error": "In our tests on 21 metals, its reflectance near 633 nm missed the measured one by 4 percentage points in the median, but by 19 to 28 in copper, TiN and AuAl₂, and in an earlier test by 38 in VN."}, "notes": ["The spectrum is that of independent particles, without local fields or spin–orbit coupling. The free electrons' damping isn't calculated, but taken as 0.1 eV. The transitions between bands are smeared by 0.1 eV, and their lifetimes, which would smooth peaks and dips, are left out.", "A reflectance is a flat surface's at normal incidence, and the colour is that of its mirror reflection in daylight. They and ε are means over polarisations. The film is free-standing and has that mean ε, and the sunlight is AM1.5G. The sphere is far smaller than the wavelength, and a value for a range is a mean over photon energy.", "The lowest plasmon is taken as the first energy at which ε₁ rises through zero with an ε₂ under 2, or under 5 if that zero is sharp. The strongest peak of energy loss can lie far higher. Over 8 eV ε₁ often grazes zero, so the plasmon can be many eV wide, and another zero could have counted. Its energy hasn't been tested against measurement."], "structure": {"cell": {"a": 4.557, "b": 16.927, "c": 4.267}, "sites": [["Ca", "4c", 0, 0.0956, 0.25], ["Sn", "4c", 0, 0.739, 0.25], ["Sb", "4c", 0, 0.4336, 0.25]], "relaxed_in": "r²SCAN+rVV10", "starting_structure": "a calculated one from the Alexandria database"}, "values": {"unscreened_plasma_energy_of_free_electrons_eV": 5.76, "least_unscreened_plasma_energy_over_polarisations_eV": 5.18, "polarisation_of_plasmon_and_onset": "along c", "lowest_plasmon_eV": 13.79, "interband_onset_eV": null, "reflectance_percent": {"450 nm": 66, "550 nm": 66, "633 nm": 67, "650 nm": 68}, "permittivity_at_633_nm": {"ε1": -12, "ε2": 21}, "interband_ε2": {"0.5 eV": 65, "0.75 eV": 49, "1 eV": 33, "1.25 eV": 24, "1.5 eV": 22, "2 eV": 20, "3 eV": 6.6, "5 eV": 6.1}, "plasmonic_quality_−ε1/ε2_at_633_nm": 0.56, "colour_CIELAB": {"L*": 85, "a*": 1, "b*": 1, "C*": 1}, "sunlight_absorbed_by_an_opaque_piece_percent": 30, "daylight_through_a_10_nm_film_percent": 24, "width_of_hyperbolic_range_eV": 0.0, "absorption_of_a_small_sphere_in_water_um2_per_um3": {"400 to 700 nm": 18, "700 to 1350 nm": 4.4}, "mean_interband_ε2_from_800_to_2500_nm": 36}, "ground_state": {"method": "r²SCAN+rVV10", "program": "dft", "energy_above_hull_meV_per_atom": 109, "magnetic_order": "none"}, "notes_on_the_results": {"notes": ["The free electrons' plasma energy is 5.76 eV (5.2 along a, 5.2 along b and 6.8 along c). The plasmon is given for light polarised along c, where the crystal conducts best. With the transitions between bands, the lowest plasmon lies at 13.79 eV, where that polarisation's ε₁ rises through zero and ε₂, with the free electrons' part, is 0.22.", "Up to 8 eV, the mean ε₂ of the transitions between bands has a local peak of 8.3 at 3.8 eV. For light polarised along c, the ε₂ of the transitions between bands is already over 1 at 0.3 eV, the lowest energy that is looked at, so no onset is given. A clear window, in which it stays under 1 just above the plasmon, is looked for only where the plasmon lies under 5 eV.", "At 633 nm, by axis, ε is −5.2 + 12i along a, −14 + 38i along b and −17 + 13i along c. Depending on the polarisation, it reflects 56% along a, 70% along b and 76% along c, a contrast of 20 points.", "The absorption of a small sphere of it in water has no strong, clear peak between 0.5 and 5 eV, but rises to 91 μm² per μm³ by 5 eV. The sphere's plasmon needs ε₁ near −3.5 and a small ε₂.", "From 3.16 eV to 3.60 eV, ε₁ is negative for one polarisation and positive for another. But to count as hyperbolic it has to be larger in size than ε₂ in both, and no such range is 0.05 eV wide. Within that stretch it comes nearest at 3.32 eV, where ε is 0.62 + 8.9i along a, −5.6 + 6.8i along b and −4.1 + 5.1i along c."]}, "run_times": {"this_property": ["r²SCAN+rVV10 single point with independent-particle optics (6 atoms, 384 k-points, 192-point k-mesh for the optics, 96 bands, k·p interpolation between the k-points): 95 s on 4 vCPUs (Intel Xeon)."]}}